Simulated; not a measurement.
{"formula": "MgZnTe2", "space_group": "I-42d", "property": "point defect", "of": {"defect": "Li on Zn's site"}, "method": {"name": "DD-RSH-CAM supercell at one k-point, with the atoms held where r²SCAN+rVV10 left them after a search in PBEsol, and corrected for its size", "program": "VASP 6.6.1, with our DFT code for the band gap and the permittivities, and pydefect 0.10.1 for the correction", "known_error": "Four deep acceptors' levels were 0.4 to 1.2 eV deeper than measured."}, "notes": ["Charges from +1 to −1 were calculated, in a supercell of 48 atoms whose images lie 11.7 Å apart. There, at one mean-value k-point, away from Γ, VASP relaxed eight defect structures with PBEsol, and then, with r²SCAN+rVV10, the best at each charge that the defect held. A relaxation stops, often at its first step in the second functional, once it is predicted to gain under 4 meV more in the first or 8 meV in the second, and that gain is counted. One that runs out of steps may have up to 50 meV left. The size correction (after Kumagai and Oba) uses a static permittivity of 8.6 to 8.7 by axis.", "The remaining notes are on the crystal's structure and ground state.", "The gap in r²SCAN+rVV10 is typically 20 to 30% too narrow, by our tests.", "With spin–orbit coupling a gap in r²SCAN+rVV10 is usually too narrow, so it needn't be nearer the real one than the gap without."], "caution": "Some of these results are doubtful; see the notes after them.", "structure": {"cell": {"a": 6.289, "c": 12.42}, "sites": [["Mg", "4a", 0, 0, 0], ["Zn", "4b", 0, 0, 0.5], ["Te", "8d", 0.2686, 0.25, 0.125]], "relaxed_in": "r²SCAN+rVV10", "starting_structure": "a calculated one from the Alexandria database"}, "values": {"stable_charges": null, "transition_levels": null}, "ground_state": {"method": "r²SCAN+rVV10", "program": "our DFT code", "energy_above_hull_meV_per_atom": 16, "magnetic_order": "none"}, "notes_on_the_results": {"notes": ["VASP then ran DD-RSH-CAM on two of the defect's structures and on the perfect cell, with the atoms held. Those are the states that were stable in r²SCAN or might become so, and the hybrid hasn't tested any other charge. The valence-band top is the perfect cell's highest level, moved by r²SCAN's step from its k-point to the true top, and the gap of 3.4 eV is DD-RSH-CAM's by our DFT code. These values leave out spin–orbit coupling, which narrows the ground state's gap by 0.26 eV. DD-RSH-CAM's share of exact exchange falls from 100% at short range to 16% at long range, which is the inverse of the crystal's electronic permittivity, and is half way between at 0.4 Å.", "Its levels in DD-RSH-CAM aren't settled, since at a charge of 0 a carrier has a wide orbital, which in so small a cell gains up to 0.3 eV too much by exchange with itself.", "Counting from the valence-band top, the study from r²SCAN+rVV10's energies, in HSE06's gap of 2.8 eV, has (0/−1) at 0.24 eV. That puts (0/−1) 2.55 eV below HSE06's conduction-band bottom. That study's energy at a charge of 0 isn't plain r²SCAN's, whose self-interaction tends to spread a carrier. The trapped hole's energy is taken from its orbital, as calculated in the same structure without that carrier.", "These further numbers aren't settled. By DD-RSH-CAM's own states, at 0 and −1, (0/−1) lies 0.23 eV above the valence-band top. The energy of so spread a hole depends on the cell. At its one k-point, the perfect crystal's highest filled level lies 0.11 eV below the valence-band top, and the hole gains up to 0.26 eV by exchange with itself."]}, "run_times": {"this_property": ["Our DFT code, r²SCAN DFPT permittivity and Born charges with their ground state (8 atoms, 75 k-points, further k-points of its own for the field's response): 21 s on 16 vCPUs (AMD EPYC).", "Our DFT code, RPA@r²SCAN dielectric matrix at one q-point with its ground state (8 atoms, 4 k-points, 1,025 empty bands, 150 eV screening cutoff): 27 s on 16 vCPUs (AMD EPYC).", "Our DFT code, DD-RSH-CAM single point (8 atoms, 75 k-points): 58 s on 16 vCPUs (AMD EPYC).", "Our DFT code, DD-RSH-CAM's screened stand-in single point with band energies (8 atoms, 75 k-points, bands at 3 k-points): 84 s on 16 vCPUs (AMD EPYC).", "Our DFT code, r²SCAN single point, 2 runs (8 atoms): 8 s (36 k-points) and 10 s (147 k-points) on 4 vCPUs (AMD EPYC).", "Our DFT code, r²SCAN single point with band energies, 3 runs (8 atoms): from 8 s (36 k-points, bands at 3 k-points) to 14 s (36 k-points, bands at 39 k-points) on 4 vCPUs (AMD EPYC), summing to 34 s.", "Our DFT code, HSE06 single point with band energies (8 atoms, 75 k-points, bands at 3 k-points): 77 s on 16 vCPUs (AMD EPYC).", "Our DFT code, r²SCAN DFPT Γ-point phonons, permittivity and Born charges with their ground state (8 atoms, 75 k-points, further k-points of its own for the field's response): 46 s on 16 vCPUs (AMD EPYC).", "pydefect, finite-size charge corrections, 11 runs: 2 to 3 s each on 4 vCPUs, summing to 23 s.", "Its runs, timed or not, include those on the perfect crystal, and the semilocal search for the defect's structures."]}}